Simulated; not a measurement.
{"formula": "CsAuSiH6", "space_group": "P1", "property": "electric field gradients and quadrupole couplings", "method": {"name": "r²SCAN", "program": "dft", "known_error": "These runs use's own PAW data, which differ from the ground state's."}, "notes": ["The gradients are for atoms at rest. Vzz is the tensor's principal value of largest size. A coupling is the size of eQVzz/h, for the isotope's tabulated quadrupole moment Q (Stone, IAEA, INDC(NDS)-0833, 2021). A site's number counts its element's sites in the structure's order.", "Spin–orbit coupling is left out, which can move the gradients at and beside Au. In our tests it moved some heavy elements' by next to nothing, and Bi's in Bi₂Se₃ by over half.", "Our tests had no ²H.", "The remaining notes are on the crystal's structure and ground state.", "The gap in r²SCAN is typically 20 to 30% too narrow, by our tests.", "With spin–orbit coupling a gap in r²SCAN is usually too narrow, so it needn't be nearer the real one than the gap without."], "caution": "Some of these results are doubtful; see the notes after them.", "structure": {"cell": {"a": 4.723, "b": 5.08, "c": 6.897, "alpha": 100.78, "beta": 108.44, "gamma": 89.2}, "sites": [["Cs", "1a", 0, 0, 0], ["Au", "1a", 0.6486, 0.6782, 0.2813], ["Si", "1a", 0.2393, 0.4104, 0.6235], ["H", "1a", 0.1376, 0.3662, 0.3942], ["H", "1a", 0.4151, 0.6693, 0.7084], ["H", "1a", 0.4267, 0.1883, 0.6943], ["H", "1a", 0.4655, 0.4562, 0.0735], ["H", "1a", 0.8305, 0.9056, 0.4839], ["H", "1a", 0.9806, 0.4213, 0.7025]], "relaxed_in": "r²SCAN", "starting_structure": "a calculated one from the Alexandria database"}, "values": {"sites": {"Cs": {"Vzz_1e21_V_per_m2": 2.1, "asymmetry": 0.46, "isotope": "133Cs", "quadrupole_coupling_size_MHz": 0.174, "highest_NQR_line_MHz": 0.037}, "Au": {"Vzz_1e21_V_per_m2": -100, "asymmetry": 0.03, "Vzz_axis": "towards a neighbouring H", "isotope": "197Au", "quadrupole_coupling_size_MHz": 1326, "highest_NQR_line_MHz": 663}, "Si": {"Vzz_1e21_V_per_m2": -0.58, "asymmetry": 0.88}, "H1": {"Vzz_1e21_V_per_m2": 1.49, "asymmetry": 0.02, "isotope": "2H", "quadrupole_coupling_size_MHz": 0.103, "highest_NQR_line_MHz": 0.078}, "H2": {"Vzz_1e21_V_per_m2": 1.42, "asymmetry": 0.03, "isotope": "2H", "quadrupole_coupling_size_MHz": 0.098, "highest_NQR_line_MHz": 0.074}, "H3": {"Vzz_1e21_V_per_m2": 1.41, "asymmetry": 0.02, "isotope": "2H", "quadrupole_coupling_size_MHz": 0.097, "highest_NQR_line_MHz": 0.074}, "H4": {"Vzz_1e21_V_per_m2": 1.18, "asymmetry": 0.01, "isotope": "2H", "quadrupole_coupling_size_MHz": 0.081, "highest_NQR_line_MHz": 0.061}, "H5": {"Vzz_1e21_V_per_m2": 1.21, "asymmetry": 0.02, "isotope": "2H", "quadrupole_coupling_size_MHz": 0.083, "highest_NQR_line_MHz": 0.063}, "H6": {"Vzz_1e21_V_per_m2": 1.38, "asymmetry": 0.03, "isotope": "2H", "quadrupole_coupling_size_MHz": 0.095, "highest_NQR_line_MHz": 0.072}}}, "ground_state": {"method": "r²SCAN", "program": "dft", "energy_above_hull_meV_per_atom": 44, "magnetic_order": "none"}, "notes_on_the_results": {"notes": ["By Löwdin's projections in the DFT code, Au's d orbitals hold 9.68 electrons, and dxy + dx²−y² − (dxz + dyz)/2 − dz² is +0.22, with z along the axis of Vzz. These counts move charge from anions to cations, so they compare only between sites with like neighbours, and to about 0.03 electron. A positive imbalance makes Vzz more positive, but uneven p orbitals, which aren't counted, often outweigh it.", "The gradient at Au is less sure than the known error says. Those of linear gold(I) were 11 to 38% too small, and those of square-planar gold(III) up to 1.9 mm/s off, most of all where the measured one is near zero.", "Where the asymmetry is near 1, Vzz's sign and axis say little."]}, "run_times": {"this_property": ["r²SCAN single point with electric field gradients (9 atoms, 280 k-points): 31 s on 4 vCPUs (Intel Xeon).", "r²SCAN single point (9 atoms, 280 k-points): 12 s on 16 vCPUs (Intel Xeon).", "Together these used 5.3 vCPU-minutes."]}}